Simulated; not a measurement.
{"reaction": "W(PF3)5 → W(PF3)4 + PF3", "what": "Loss of PF3 from pentakis(trifluorophosphine)tungsten as a neutral molecule, in the gas", "ligands": {"PF3": "trifluorophosphine"}, "about": "Each species is calculated as one uncharged molecule in vacuum, in its lowest form found, whatever its form in a real solid, liquid or vapour. Molecules are chosen to fill series, and some have never been made.", "series": ["Loss of PF3 from M(PF3)5 as a neutral molecule, in the gas", "Loss of PF3 from W(PF3)ₙ as a neutral molecule, in the gas"], "method": {"program": "The DFT code, in Gaussian basis sets, with all electrons and scalar relativity (X2C).", "structures": "Shapes, conformers and spins were searched with the learned potential OrbMol-v2. The lowest few of each spin were then relaxed in PBE0-D3(BJ), which also gave the harmonic vibrations. That used x2c-TZVPPall on C and H, and the energies' basis on other atoms.", "energies": "Single points on those structures, each with a search for lower electronic states, in x2c-TZVPPall (quadruple zeta from K on) with added diffuse functions, and with no counterpoise correction. Open shells are unrestricted, and so is a singlet where that lowers it. Each species has the spin that is lowest in ωB97M-V, which is the main method. ωB97M(2) is a double hybrid. Its second-order term can fail badly for a partly filled d shell, above all in the first row.", "CCSD(T)": "On restricted Hartree–Fock orbitals, in x2c-TZVPPall, plus MP2's change on going to x2c-QZVPPall with added diffuse functions. Hf to Hg instead have cc-pwCVTZ-PP and cc-pwCVQZ-PP, with core potentials. The valence is correlated, with any shells just under it, and the rest is frozen. It isn't extrapolated to a complete basis.", "thermal_terms": "An ideal gas at 1 bar, of rigid rotors with PBE0-D3(BJ)'s unscaled harmonic vibrations. The entropy of modes under about 100 cm⁻¹ is damped by Grimme's formula. Only one conformer counts, so entropies and free energies of floppy molecules are rough. All the methods share these terms, and the spin–orbit shift.", "charges_and_bond_orders": "Intrinsic charges and spin populations come from the DFT code's own form of intrinsic atomic orbitals, and bond orders are Wiberg–Mayer indices in similar orbitals.", "spin_orbit_coupling": "Its shift is that of self-consistent two-component PBE0, in a triple-zeta basis with spin–orbit core potentials on heavy atoms. A light degenerate radical has its first-order lowering instead, and a free F, Cl or Br atom has its hydride's shift plus that lowering (an atom's from the DFT code's built-in PBE atom)."}, "check_against_measurements": "On 25 measured binding enthalpies of neutral ligands (mostly CO on transition metals, and amines and ethers on group 13), ωB97M-V is off by a mean of 13 kJ/mol (12%), and misses the marks that were set beforehand. Its changes between like molecules are 52% off, and 23 of the 27 clear ones have the right sign. The other methods' mean errors are PBE0-D3(BJ) 14% (a miss), r²SCAN-D4 17% (a miss), ωB97M(2) 27% (a miss), CCSD(T) 9.9% on 18. CCSD(T)'s leaves out 2 cases with a free Cu atom or opposed spins, withheld by a rule made after this check showed that such values can be far off.", "check_of_the_search": "Of 139 random reactions that were searched again, with 2.5 times the effort and other random starts, 0 of 263 species and 2 of 32 saddles came out over 4 kJ/mol lower. The largest fall in a barrier was 41 kJ/mol (13%). The reaction enthalpies moved by a mean of 0.1 kJ/mol (0.04%). That leaves out 1 whose repeat hadn't ended.", "products_less_reactants": {"enthalpy_at_298_K_kJ_per_mol": {"ωB97M-V": 187.3, "PBE0-D3(BJ)": 198.6, "r²SCAN-D4": 196.4, "ωB97M(2)": 196.7, "CCSD(T)": 185.2}, "agreement": "The 5 values agree on its sign. They span 13 kJ/mol, or 7% of ωB97M-V's.", "its_parts_kJ_per_mol": {"ωB97M-V electronic energy": 194.1, "spin–orbit shift": 0.0, "PBE0-D3(BJ) zero-point energy": -5.9, "heating to 298 K": -0.9}, "PBE0-D3(BJ)_entropy_at_298_K_J_per_mol_K": 173, "ωB97M-V_Gibbs_energy_at_1_bar_kJ_per_mol": {"298 K": 136, "500 K": 99, "700 K": 62}, "D3(BJ)_dispersion's_part_of_PBE0's_value_kJ_per_mol": 24.0}, "the_broken_bond_in_PBE0-D3(BJ)": {"ligand": "PF3", "distances_Å": {"W–P": 2.347}, "bond_order": 0.75, "relaxed_force_constant_N_per_m": 192, "ligand's_intrinsic_charge_e": 0.14, "ligand's_Bader_charge_e": -0.12, "electronic_energy_to_part_the_unrelaxed_fragments_kJ_per_mol": 224, "their_relaxation_afterwards_kJ_per_mol": {"the rest": -18, "the ligand": -1}}, "ceilings_on_the_rate": {"method": "A rough ceiling, as no path was searched: the equilibrium constant, times the rate at which the two products would rejoin if every collision of hard spheres 5 Å across did so, and at most kT/h. A barrier to rejoining, a change of spin or the need to line up makes the real rate lower, perhaps by powers of ten. It's the forward rate alone, in the high-pressure limit, so a small molecule at a reactor's pressure can be far slower, and a surface far faster. The rates aren't checked against measurements, and an error of 10 kJ/mol changes one 8-fold at 300 °C. The methods share their entropies, whose error can be tenfold too, and isn't in the spread.", "200 °C": {"log10_of_the_rate_per_s": {"ωB97M-V": -1.8, "PBE0-D3(BJ)": -3.0, "r²SCAN-D4": -2.8, "ωB97M(2)": -2.8, "CCSD(T)": -1.5}, "spread_across_methods_in_powers_of_ten": 1.5, "in_ωB97M-V": {"set_by": "the products' parting", "ΔH_kJ_per_mol": 185, "log10_of_the_prefactor_of_exp(−ΔH/RT)_per_s": 18.6}}, "300 °C": {"log10_of_the_rate_per_s": {"ωB97M-V": 1.8, "PBE0-D3(BJ)": 0.8, "r²SCAN-D4": 1.0, "ωB97M(2)": 1.0, "CCSD(T)": 2.0}, "spread_across_methods_in_powers_of_ten": 1.2, "in_ωB97M-V": {"set_by": "the products' parting", "ΔH_kJ_per_mol": 183, "log10_of_the_prefactor_of_exp(−ΔH/RT)_per_s": 18.6}}, "400 °C": {"log10_of_the_rate_per_s": {"ωB97M-V": 4.4, "PBE0-D3(BJ)": 3.5, "r²SCAN-D4": 3.7, "ωB97M(2)": 3.6, "CCSD(T)": 4.5}, "spread_across_methods_in_powers_of_ten": 1.0, "in_ωB97M-V": {"set_by": "the products' parting", "ΔH_kJ_per_mol": 182, "log10_of_the_prefactor_of_exp(−ΔH/RT)_per_s": 18.5}}}, "species": [{"species": "W(PF3)5", "name": "pentakis(trifluorophosphine)tungsten", "formula": "F15P5W", "spin": "singlet", "spins_tried": ["singlet", "triplet", "quintet"], "starts_relaxed": {"by the learned potential": 42, "by DFT, until clearly higher": 6}, "in_PBE0-D3(BJ)": {"bonds_to_the_centre": [{"ligand": "PF3", "count": 4, "distances_Å": {"W–P": 2.34}, "bond_order": 0.78, "relaxed_force_constant_N_per_m": 200, "ligand's_intrinsic_charge_e": 0.12}, {"ligand": "PF3", "count": 1, "distances_Å": {"W–P": 2.235}, "bond_order": 1.19, "relaxed_force_constant_N_per_m": 308, "ligand's_intrinsic_charge_e": 0.12}], "angles_degrees": {"P–W–P": [89, 90, 91, 92, 178]}, "centre's_charge_e": {"intrinsic": -0.65, "Bader": 0.74}, "dipole_moment_D": 2.03, "highest_filled_level_eV": -7.56, "orbital_gap_eV": 3.88, "zero_point_energy_kJ_per_mol": 142.0, "entropy_at_298_K_J_per_mol_K": 712, "strongest_harmonic_infrared_bands_[cm⁻¹,km/mol]": [[499, 721], [849, 768], [862, 775], [897, 575], [919, 1584]], "atoms_Å": "W 0.000 0.000 0.000; F 0.218 2.661 2.111; P -0.711 1.500 1.649; F -1.996 2.351 1.439; F -1.060 0.927 3.064; F -0.104 -1.802 -2.899; P 0.705 -1.577 -1.590; F 0.793 -3.068 -1.124; F 2.111 -1.467 -2.246; F 2.692 1.568 1.401; P 2.223 0.265 0.692; F 2.787 -0.761 1.731; F 3.379 0.182 -0.347; F -2.971 -1.586 -0.045; P -2.219 -0.359 -0.661; F -3.316 0.714 -0.407; F -2.552 -0.628 -2.158; F 1.211 2.851 -1.176; P 0.206 1.682 -1.457; F -1.029 2.583 -1.803; F 0.653 1.408 -2.934"}}, {"species": "W(PF3)4", "name": "tetrakis(trifluorophosphine)tungsten", "formula": "F12P4W", "spin": "singlet", "spins_tried": ["singlet", "triplet", "quintet"], "starts_relaxed": {"by the learned potential": 42, "by DFT, until clearly higher": 5}, "in_PBE0-D3(BJ)": {"bonds_to_the_centre": [{"ligand": "PF3", "count": 2, "distances_Å": {"W–P": 2.339}, "bond_order": 0.78, "relaxed_force_constant_N_per_m": 183, "ligand's_intrinsic_charge_e": 0.13}, {"ligand": "PF3", "count": 2, "distances_Å": {"W–P": 2.217}, "bond_order": 1.25, "relaxed_force_constant_N_per_m": 321, "ligand's_intrinsic_charge_e": 0.12}], "angles_degrees": {"P–W–P": [89, 90, 91, 179]}, "centre's_charge_e": {"intrinsic": -0.51, "Bader": 0.71}, "dipole_moment_D": 3.85, "highest_filled_level_eV": -7.22, "orbital_gap_eV": 3.72, "zero_point_energy_kJ_per_mol": 113.6, "entropy_at_298_K_J_per_mol_K": 612, "strongest_harmonic_infrared_bands_[cm⁻¹,km/mol]": [[495, 389], [844, 975], [877, 1274], [925, 418], [970, 227]], "atoms_Å": "W 0.000 0.000 0.000; F -1.696 2.895 -0.566; P -1.807 1.484 0.066; F -2.383 1.914 1.457; F -3.159 1.056 -0.597; F 1.102 3.117 0.206; P 1.387 1.627 0.587; F 2.889 1.613 0.149; F 1.646 1.877 2.120; F 1.806 0.432 -2.743; P 0.371 0.516 -2.124; F -0.359 -0.320 -3.240; F 0.012 1.929 -2.693; F 3.129 -1.149 -0.690; P 1.776 -1.522 -0.031; F 1.575 -2.910 -0.727; F 2.338 -2.051 1.332"}}, {"species": "PF3", "name": "phosphorus trifluoride", "formula": "F3P", "smiles": "FP(F)F", "spin": "singlet"}], "run_times": ["search over shapes, conformers and spins, with the learned potential OrbMol-v2, 3 runs (4 to 21 atoms): 13 to 197 s each on 4 vCPUs (AMD EPYC).", "PBE0-D3(BJ) relaxations and vibrations, in the DFT code, 2 runs (17 to 21 atoms): 3,439 to 6,317 s each on 16 vCPUs (AMD EPYC).", "single points in four functionals, with PBE0's charges and bond orders, in the DFT code, 2 runs (17 to 21 atoms): 435 to 500 s each on 16 vCPUs (AMD EPYC).", "PBE0-D3(BJ) relaxations and vibrations, in the DFT code (4 atoms): 23 s on 4 vCPUs (AMD EPYC).", "single points in four functionals, with PBE0's charges and bond orders, in the DFT code (4 atoms): 13 s on 4 vCPUs (AMD EPYC).", "PBE0 single points without and with spin–orbit coupling, in the DFT code (21 atoms): 38 s on 16 vCPUs (AMD EPYC).", "CCSD(T) in a triple-zeta basis, and MP2 in a quadruple-zeta one, in the DFT code, 2 runs (17 to 21 atoms): 72 to 188 s each on one H200.", "PBE0 single points without and with spin–orbit coupling, in the DFT code (17 atoms): 81 s on 8 vCPUs (AMD EPYC).", "PBE0 single points without and with spin–orbit coupling, in the DFT code (4 atoms): 4 s on 4 vCPUs (AMD EPYC).", "CCSD(T) in a triple-zeta basis, and MP2 in a quadruple-zeta one, in the DFT code (4 atoms): 8 s on 4 vCPUs (AMD EPYC).", "PBE0-D3(BJ) single points of the two unrelaxed fragments, in the DFT code (17 atoms): 153 s on 8 vCPUs (AMD EPYC)."]}